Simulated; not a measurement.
{"formula": "Ca2Au8Zn3Ga", "space_group": "C222", "property": "plasma frequency and Fermi velocity", "method": {"name": "r²SCAN", "program": "The DFT code and BoltzTraP2 26.3.1", "known_error": "In our tests on 28 metals, its plasma frequencies missed the measured ones by 13% in the median and were mostly too high, most of all in the magnets Fe and FeSn, at 1.7 and 2.6 times the measured."}, "notes": ["BoltzTraP2 interpolated the bands from 2547 irreducible k-points. The sums over the Fermi surface are at 300 K, without spin–orbit coupling. The plasma frequency is Drude's, unscreened. All electrons are taken to have one mean free path λ, which isn't calculated. Correlations that make electrons heavier are left out."], "structure": {"cell": {"a": 5.316, "b": 9.829, "c": 9.823}, "sites": [["Ca", "4k", 0.25, 0.25, 0.7511], ["Au", "4k", 0.25, 0.25, 0.0501], ["Au", "4k", 0.25, 0.25, 0.4508], ["Au", "8l", 0.2496, 0.4507, 0.2488], ["Zn", "2a", 0, 0, 0], ["Zn", "2b", 0, 0.5, 0], ["Zn", "2c", 0.5, 0, 0.5], ["Ga", "2d", 0, 0, 0.5]], "relaxed_in": "r²SCAN", "starting_structure": "a calculated one, made by putting other elements into a structure from the Materials Project or the Crystallography Open Database and relaxing it with the learned potential PET-OMat"}, "values": {"plasma_frequency_eV": 4.92, "rms_fermi_velocity_1e5_m_per_s": 7.2, "resistivity_times_mean_free_path_1e-16_ohm_m2": 16.6, "lowest_plasma_frequency_eV": 4.71, "highest_plasma_frequency_eV": 5.29, "resistivity_times_mean_free_path_along_best_axis_1e-16_ohm_m2": 14.6, "resistivity_times_mean_free_path_along_worst_axis_1e-16_ohm_m2": 19.2}, "ground_state": {"method": "r²SCAN", "program": "dft", "energy_above_hull_meV_per_atom": 18, "magnetic_order": "none"}, "notes_on_the_results": {"notes": ["The plasma frequency is 5.29 eV along c, 4.73 along b and 4.71 along a, with a root mean square of 4.92. On their own k-mesh, these sums have 0.33 states per eV and atom at the Fermi level.", "The resistivity times λ is 14.6 × 10⁻¹⁶ Ω m² along c, 16.8 along b and 19.2 along a, with a harmonic mean of 16.6."]}, "run_times": {"this_property": ["r²SCAN single point with band energies, 12 runs (14 atoms, 180 k-points): from 39 s (bands at 65 k-points) to 2.5 min (bands at 320 k-points) on 16 vCPUs (Intel Xeon), summing to 19 min.", "BoltzTraP2, band interpolation and Boltzmann transport, 5 runs (14 atoms, 6 bands): from 6 s (65 irreducible k-points) to 40 s (2,547 irreducible k-points) on 4 vCPUs (Intel Xeon), summing to 77 s.", "Together these used 5.3 vCPU-hours."]}}